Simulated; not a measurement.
{"formula": "NaHgCl3", "space_group": "Pnma", "property": "phonon spectrum", "method": {"name": "harmonic phonons by finite displacements in r²SCAN+rVV10", "program": "Our DFT code for the forces and phonopy 4.13 for the interpolation, with our own scripts for the force constants and sums", "known_error": "In our tests of r²SCAN, 11 of 136 crystals with a measured structure had an imaginary mode, and in 7 crystals whose lowest mode was at 20i to 73i cm⁻¹, VASP's lay within 9 cm⁻¹ of it."}, "notes": ["The force constants are from frozen waves at 8 distinct wavevectors, on a superlattice that is at least 8 Å across.", "The LO–TO splitting is from Born charges and ε∞ found by perturbation theory in our DFT code with r²SCAN.", "The optical frequencies at Γ are without the shift of the longitudinal modes.", "The zone's boundary is listed only where a wave doubles the cell.", "The dispersion's lines are in the reciprocal axes of the conventional cell, and run from Γ up to the wave that doubles the primitive cell. A point with * is interpolated, which is least sure for the lowest branches, and can make a real mode imaginary. At ζ = 0 the longitudinal modes have their shift for that direction. On a superlattice under 10 Å across, a low mode with * can be off by half or more, as one was in our test of HfVGe.", "A negative frequency is an imaginary one.", "Wavevectors q are in the reciprocal axes of the conventional cell.", "The values leave out spin–orbit coupling.", "The remaining notes are on the crystal's structure and ground state.", "The gap of a halide in r²SCAN+rVV10 is typically 25 to 35% too narrow, by our tests."], "caution": "Some of these results are doubtful; see the notes after them.", "values": {"has_imaginary_modes": true, "most_imaginary_frequency_cm-1": -15, "most_imaginary_at": "q = (0, 0, 1/2)", "highest_frequency_cm-1": 346, "optical_frequencies_at_gamma_cm-1": [-14, -12, 9, 14, 19, 21, 32, 33, 35, 37, 38, 46, 46, 49, 63, 65, 67, 70, 84, 86, 97, 98, 101, 101, 108, 108, 111, 127, 127, 136, 138, 138, 139, 139, 140, 159, 159, 160, 160, 171, 173, 173, 177, 178, 178, 189, 193, 196, 196, 259, 260, 272, 278, 328, 332, 333, 345], "highest_longitudinal_frequency_at_gamma_cm-1": 346, "frequencies_at_zone_boundary_cm-1": {"q = (0, 0, 1/2)": [-15, -15, 10, 10, 13, 13, 19, 19, 29, 29, 33, 33, 38, 38, 45, 45, 55, 55, 65, 65, 73, 73, 96, 96, 100, 100, 105, 105, 109, 109, 127, 127, 137, 137, 139, 139, 143, 143, 160, 160, 160, 160, 168, 168, 178, 178, 178, 178, 190, 190, 208, 208, 259, 259, 277, 277, 332, 332, 346, 346], "q = (1/2, 0, 0)": [-10, -10, 19, 19, 20, 20, 29, 29, 32, 32, 35, 35, 42, 42, 51, 51, 67, 67, 74, 74, 75, 75, 83, 83, 92, 92, 99, 99, 107, 107, 124, 124, 133, 133, 144, 144, 154, 154, 159, 159, 167, 167, 172, 172, 174, 174, 184, 184, 190, 190, 212, 212, 261, 261, 275, 275, 330, 330, 337, 337], "q = (1/2, 0, 1/2)": [-9, -9, 19, 19, 26, 26, 29, 29, 32, 32, 33, 33, 44, 44, 48, 48, 66, 66, 74, 74, 74, 74, 83, 83, 96, 96, 96, 96, 107, 107, 124, 124, 133, 133, 144, 144, 155, 155, 156, 156, 167, 167, 174, 174, 175, 175, 183, 183, 184, 184, 216, 216, 262, 262, 275, 275, 332, 332, 335, 335], "q = (1/2, 1/2, 1/2)": [28, 28, 28, 28, 40, 40, 40, 40, 48, 48, 48, 48, 59, 59, 59, 59, 63, 63, 63, 63, 91, 91, 91, 91, 107, 107, 107, 107, 116, 116, 116, 116, 151, 151, 151, 151, 158, 158, 158, 158, 174, 174, 174, 174, 181, 181, 181, 181, 189, 189, 189, 189, 262, 262, 262, 262, 328, 328, 328, 328], "q = (1/2, 1/2, 0)": [29, 29, 29, 29, 41, 41, 41, 41, 50, 50, 50, 50, 57, 57, 57, 57, 63, 63, 63, 63, 92, 92, 92, 92, 107, 107, 107, 107, 116, 116, 116, 116, 150, 150, 150, 150, 158, 158, 158, 158, 174, 174, 174, 174, 181, 181, 181, 181, 189, 189, 189, 189, 262, 262, 262, 262, 328, 328, 328, 328], "q = (0, 1/2, 0)": [29, 29, 31, 31, 38, 38, 41, 41, 43, 43, 43, 43, 46, 46, 61, 61, 63, 63, 70, 70, 82, 82, 95, 95, 108, 108, 111, 111, 120, 120, 122, 122, 145, 145, 148, 148, 153, 153, 154, 154, 172, 172, 175, 175, 182, 182, 183, 183, 192, 192, 195, 195, 262, 262, 262, 262, 328, 328, 328, 328], "q = (0, 1/2, 1/2)": [29, 29, 31, 31, 37, 37, 41, 41, 41, 41, 42, 42, 48, 48, 60, 60, 65, 65, 71, 71, 82, 82, 95, 95, 109, 109, 111, 111, 120, 120, 122, 122, 146, 146, 148, 148, 153, 153, 154, 154, 172, 172, 175, 175, 182, 182, 184, 184, 192, 192, 195, 195, 262, 262, 262, 262, 328, 328, 328, 328]}, "dispersion_cm-1": {"(ζ, 0, 0)": {"ζ = 0": [-14, -12, 0, 0, 0, 9, 14, 19, 21, 32, 33, 36, 37, 38, 46, 46, 59, 63, 65, 67, 70, 84, 86, 98, 101, 101, 107, 108, 108, 115, 127, 127, 136, 138, 138, 139, 139, 145, 159, 159, 160, 160, 173, 173, 177, 178, 179, 189, 191, 193, 196, 226, 259, 260, 272, 278, 328, 332, 333, 345], "ζ = 1/4*": [-12, -5, 9, 13, 18, 22, 22, 22, 27, 31, 33, 33, 40, 40, 47, 49, 62, 66, 69, 69, 70, 81, 88, 92, 94, 97, 102, 104, 108, 111, 125, 125, 133, 136, 142, 142, 147, 150, 157, 161, 163, 163, 172, 173, 176, 177, 182, 185, 188, 193, 203, 222, 260, 260, 273, 278, 328, 332, 333, 342], "ζ = 1/2": [-10, -10, 19, 19, 20, 20, 29, 29, 32, 32, 35, 35, 42, 42, 51, 51, 67, 67, 74, 74, 75, 75, 83, 83, 92, 92, 99, 99, 107, 107, 124, 124, 133, 133, 144, 144, 154, 154, 159, 159, 167, 167, 172, 172, 174, 174, 184, 184, 190, 190, 212, 212, 261, 261, 275, 275, 330, 330, 337, 337]}, "(0, ζ, 0)": {"ζ = 0": [-14, -12, 0, 0, 0, 9, 14, 21, 32, 33, 35, 37, 38, 46, 46, 46, 49, 65, 67, 70, 75, 84, 86, 97, 98, 101, 101, 108, 108, 111, 127, 127, 136, 138, 138, 139, 140, 143, 159, 159, 160, 171, 173, 173, 177, 178, 179, 189, 193, 196, 196, 217, 259, 260, 272, 278, 328, 332, 333, 345], "ζ = 1/4*": [22, 28, 28, 32, 33, 35, 39, 40, 41, 41, 45, 46, 48, 48, 49, 52, 55, 59, 68, 80, 83, 87, 90, 91, 97, 97, 103, 104, 108, 109, 124, 128, 140, 141, 151, 152, 153, 153, 154, 159, 165, 170, 174, 175, 178, 178, 182, 187, 189, 191, 193, 207, 259, 259, 269, 271, 326, 330, 330, 336], "ζ = 1/2": [29, 29, 31, 31, 38, 38, 41, 41, 43, 43, 43, 43, 46, 46, 61, 61, 63, 63, 70, 70, 82, 82, 95, 95, 108, 108, 111, 111, 120, 120, 122, 122, 145, 145, 148, 148, 153, 153, 154, 154, 172, 172, 175, 175, 182, 182, 183, 183, 192, 192, 195, 195, 262, 262, 262, 262, 328, 328, 328, 328]}, "(0, 0, ζ)": {"ζ = 0": [-14, -12, 0, 0, 0, 9, 15, 19, 21, 32, 33, 35, 37, 38, 46, 46, 49, 63, 65, 67, 70, 84, 86, 97, 98, 101, 101, 108, 109, 111, 127, 127, 136, 138, 139, 139, 140, 143, 159, 159, 160, 160, 171, 173, 173, 178, 179, 179, 189, 196, 196, 214, 259, 260, 275, 278, 332, 333, 345, 346], "ζ = 1/4*": [-15, -14, 5, 9, 11, 13, 17, 19, 20, 32, 33, 34, 37, 38, 45, 45, 51, 61, 64, 66, 70, 80, 89, 98, 98, 101, 102, 107, 109, 110, 127, 127, 136, 138, 139, 139, 142, 143, 159, 159, 160, 160, 169, 171, 176, 178, 178, 179, 189, 192, 202, 212, 259, 259, 276, 278, 332, 333, 346, 346], "ζ = 1/2": [-15, -15, 10, 10, 13, 13, 19, 19, 29, 29, 33, 33, 38, 38, 45, 45, 55, 55, 65, 65, 73, 73, 96, 96, 100, 100, 105, 105, 109, 109, 127, 127, 137, 137, 139, 139, 143, 143, 160, 160, 160, 160, 168, 168, 178, 178, 178, 178, 190, 190, 208, 208, 259, 259, 277, 277, 332, 332, 346, 346]}}, "density_of_states": {"bin_width_cm-1": 20, "percent_of_modes": [2, 13, 13, 6, 8, 8, 5, 11, 9, 10, 1, 0, 2, 4, 0, 0, 6, 0], "percent_imaginary": 0.4}, "mean_frequency_cm-1": null, "zero_point_energy_meV_per_atom": null, "vibrational_entropy_J_per_K_mol_atoms": null, "isochoric_heat_capacity_J_per_K_mol_atoms": null}, "structure": {"cell": {"a": 8.219, "b": 4.063, "c": 15.493}, "sites": [["Na", "4c", 0.1287, 0.25, 0.0985], ["Hg", "4c", 0.1542, 0.25, 0.406], ["Cl", "4c", 0.1111, 0.25, 0.9151], ["Cl", "4c", 0.1478, 0.25, 0.5628], ["Cl", "4c", 0.5418, 0.25, 0.2327]], "relaxed_in": "r²SCAN+rVV10", "starting_structure": "a calculated one from the Materials Project"}, "ground_state": {"method": "r²SCAN+rVV10", "program": "our DFT code", "energy_above_hull_meV_per_atom": 46, "magnetic_order": "none"}, "notes_on_the_results": {"notes": ["There are imaginary modes at 4 of the 8 wavevectors that were calculated. The lowest calculated mode is 15i cm⁻¹ at q = (0, 0, 1/2). It has 71% of its kinetic energy on Cl and 23% on Hg, and moves the atoms mostly along b. Cl moves furthest. So the crystal would probably distort at 0 K, unless zero-point motion prevents it. Heat can make such a structure stable, which harmonic phonons can't show.", "The sums over the modes don't count as values, since they need every mode to be real. With every imaginary mode, which is 0.4% of all, taken as a real one of the same size, the sums over the zone give a mean frequency of 131 cm⁻¹, a zero-point energy of 24.3 meV per atom, and at 298 K an entropy of 43.4 and a heat capacity of 23.8 J/(K·mol of atoms). The lowest gap in the spectrum runs from 226 to 259 cm⁻¹.", "The remaining notes are on the crystal's structure and ground state.", "The crystal's relaxation moved far from the starting structure."]}, "run_times": {"this_property": ["Our DFT code, r²SCAN+rVV10 single point (20 atoms, 48 k-points): 30 s on 4 vCPUs (AMD EPYC).", "Our DFT code, r²SCAN+rVV10 single point, 82 runs: from 12 s (20 atoms, 48 k-points) to 39 s (40 atoms, 24 k-points) on 16 vCPUs, summing to 36 min.", "Our DFT code, r²SCAN DFPT permittivity and Born charges with their ground state (20 atoms, 16 k-points, further k-points of its own for the field's response): 19 s on 16 vCPUs (AMD EPYC).", "phonopy, phonon spectrum and thermal properties from given force constants (20 atoms): 3 s on 4 vCPUs (AMD EPYC).", "phonopy, phonon density of states from given force constants (20 atoms): 2 s on 4 vCPUs (AMD EPYC).", "phonopy, phonon dispersion from given force constants (20 atoms): 1 s on 4 vCPUs (AMD EPYC).", "Together these used 9.7 vCPU-hours."]}}